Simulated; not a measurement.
{"formula": "Cu3AsSeS3", "space_group": "Cm", "property": "electronic permittivity and Born charges", "method": {"name": "HSE06 perturbation theory, with the ions held, on the structure from r²SCAN", "program": "dft", "known_error": "In our tests of HSE06 on 19 crystals without moments, the electronic permittivity was typically 2% from the measured one, and at worst 35% too low."}, "notes": ["HSE06, or a U, can also open a gap in a crystal that is really a metal, and an insulator's response then doesn't apply to it.", "The structure's stability wasn't tested in HSE06.", "The remaining notes are on the crystal's structure and ground state.", "r²SCAN puts Cu's and Ag's filled d levels too high, so such a compound's gap is typically 0.6 to 1.1 eV too narrow, and can close."], "caution": "Some of these results are doubtful; see the notes after them.", "values": {"electronic_permittivity": null, "refractive_index": null, "principal_refractive_indices": null, "birefringence": null, "reflectance_below_the_gap": null, "electronic_polarisability_Å3_per_formula_unit": null, "electronic_permittivity_tensor": null, "born_charges_e": null}, "structure": {"cell": {"a": 7.575, "b": 7.509, "c": 6.509, "beta": 125.25}, "sites": [["Cu", "2a", 0, 0, 0], ["Cu", "4b", 0.0046, 0.2646, 0.5262], ["As", "2a", 0.4894, 0, 0.0105], ["Se", "2a", 0.8767, 0, 0.2711], ["S", "2a", 0.3696, 0, 0.26], ["S", "4b", 0.3698, 0.2468, 0.7586]], "relaxed_in": "r²SCAN", "starting_structure": "a calculated one from the Open Quantum Materials Database"}, "ground_state": {"method": "r²SCAN", "program": "dft", "energy_above_hull_meV_per_atom": 33, "magnetic_order": "none"}, "notes_on_the_results": {"notes": ["The numbers that follow are only as calculated, and are too unsure to count as results. The response to a field didn't converge with the k-points of our usual mesh, and no finer one was run.", "Electronic permittivity ε∞, with the ions held: 10.04 along b, and from 9.89 to 11.16 in the plane of a and c, with a mean of 10.36. Well below the gap and above the vibrations, the mean gives a refractive index of 3.219, and the birefringence is 0.197.", "Born charges in e, as means over directions: Cu1 +0.80, Cu2 +0.81 (principal values +0.62, +0.78 and +1.03), As +2.38, Se −0.97 (principal values −1.29, −0.96 and −0.67), S1 −1.29 (principal values −1.80, −1.15 and −0.92), S2 −1.27 (principal values −1.76, −1.19 and −0.86).", "The crystal has no gap in r²SCAN, and a separate run found one of 0.40 eV in HSE06.", "Where the gap without exact exchange is narrow or closed, as it is here, HSE06's electronic permittivity can be far off."]}, "run_times": {"this_property": ["HSE06 single point (8 atoms, 60 k-points): 25 s on 16 vCPUs (AMD EPYC).", "HSE06 DFPT permittivity and Born charges with their ground state (8 atoms, 60 k-points): 19 min on 16 vCPUs (AMD EPYC).", "Together these used 5.1 vCPU-hours."]}}